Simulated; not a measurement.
{"reaction": "ZnMe2(thf) → ZnMe2 + THF", "what": "Loss of thf from dimethyl(tetrahydrofuran)zinc as a neutral molecule, in the gas", "ligands": {"Me": "methyl", "thf": "tetrahydrofuran"}, "about": "Each species is calculated as one uncharged molecule in vacuum, in its lowest form found, whatever its form in a real solid, liquid or vapour. Molecules are chosen to fill series, and some have never been made.", "series": ["Loss of L from ZnMe2L as a neutral molecule, in the gas", "Loss of thf from Zn(thf)Z2 as a neutral molecule, in the gas"], "method": {"program": "The DFT code, in Gaussian basis sets, with all electrons and scalar relativity (X2C).", "structures": "Shapes, conformers and spins were searched with the learned potential OrbMol-v2. The lowest few of each spin were then relaxed in PBE0-D3(BJ), which also gave the harmonic vibrations. That used x2c-TZVPPall on C and H, and the energies' basis on other atoms.", "energies": "Single points on those structures, each with a search for lower electronic states, in x2c-TZVPPall (quadruple zeta from K on) with added diffuse functions, and with no counterpoise correction. Open shells are unrestricted, and so is a singlet where that lowers it. Each species has the spin that is lowest in ωB97M-V, which is the main method. ωB97M(2) is a double hybrid.", "CCSD(T)": "On restricted Hartree–Fock orbitals, in x2c-TZVPPall, plus MP2's change on going to x2c-QZVPPall with added diffuse functions. Hf to Hg instead have cc-pwCVTZ-PP and cc-pwCVQZ-PP, with core potentials. The valence is correlated, with any shells just under it, and the rest is frozen. It isn't extrapolated to a complete basis.", "thermal_terms": "An ideal gas at 1 bar, of rigid rotors with PBE0-D3(BJ)'s unscaled harmonic vibrations. The entropy of modes under about 100 cm⁻¹ is damped by Grimme's formula. Only one conformer counts, so entropies and free energies of floppy molecules are rough. All the methods share these terms, and the spin–orbit shift.", "charges_and_bond_orders": "Intrinsic charges and spin populations come from the DFT code's own form of intrinsic atomic orbitals, and bond orders are Wiberg–Mayer indices in similar orbitals.", "spin_orbit_coupling": "Only degenerate radicals' first-order lowering is counted, from their PBE0 orbitals, or for a free atom from the DFT code's built-in PBE atom."}, "check_against_measurements": "This reaction counts as unchecked, as the check had too few cases like it. On 25 measured binding enthalpies of neutral ligands (mostly CO on transition metals, and amines and ethers on group 13), ωB97M-V is off by a mean of 13 kJ/mol (12%), and misses the marks that were set beforehand.", "check_of_the_search": "Of 139 random reactions that were searched again, with 2.5 times the effort and other random starts, 0 of 263 species and 2 of 32 saddles came out over 4 kJ/mol lower. The largest fall in a barrier was 41 kJ/mol (13%). The reaction enthalpies moved by a mean of 0.1 kJ/mol (0.04%). That leaves out 1 whose repeat hadn't ended.", "products_less_reactants": {"enthalpy_at_298_K_kJ_per_mol": {"ωB97M-V": 27.8, "PBE0-D3(BJ)": 24.2, "r²SCAN-D4": 27.2, "ωB97M(2)": 29.1, "CCSD(T)": 34.0}, "agreement": "The 5 values agree on its sign. They span 10 kJ/mol, or 35% of ωB97M-V's.", "its_parts_kJ_per_mol": {"ωB97M-V electronic energy": 34.1, "spin–orbit shift": 0.0, "PBE0-D3(BJ) zero-point energy": -5.2, "heating to 298 K": -1.1}, "PBE0-D3(BJ)_entropy_at_298_K_J_per_mol_K": 144, "ωB97M-V_Gibbs_energy_at_1_bar_kJ_per_mol": {"298 K": -15, "500 K": -46, "700 K": -76}, "D3(BJ)_dispersion's_part_of_PBE0's_value_kJ_per_mol": 13.9}, "the_broken_bond_in_PBE0-D3(BJ)": {"ligand": "thf", "distances_Å": {"Zn–O": 2.422}, "bond_order": 0.05, "relaxed_force_constant_N_per_m": 14, "ligand's_intrinsic_charge_e": 0.01, "ligand's_Bader_charge_e": 0.02, "electronic_energy_to_part_the_unrelaxed_fragments_kJ_per_mol": 37, "their_relaxation_afterwards_kJ_per_mol": {"the rest": -6, "the ligand": -1}}, "ceilings_on_the_rate": {"method": "A rough ceiling, as no path was searched: the equilibrium constant, times the rate at which the two products would rejoin if every collision of hard spheres 5 Å across did so, and at most kT/h. A barrier to rejoining, a change of spin or the need to line up makes the real rate lower, perhaps by powers of ten. It's the forward rate alone, in the high-pressure limit, so a small molecule at a reactor's pressure can be far slower, and a surface far faster. The rates aren't checked against measurements, and an error of 10 kJ/mol changes one 8-fold at 300 °C. The methods share their entropies, whose error can be tenfold too, and isn't in the spread.", "200 °C": "In every method it's at the cap that kT/h sets, 10^13.0 per s, so the energies don't limit it.", "300 °C": "In every method it's at the cap that kT/h sets, 10^13.1 per s, so the energies don't limit it.", "400 °C": "In every method it's at the cap that kT/h sets, 10^13.1 per s, so the energies don't limit it."}, "species": [{"species": "ZnMe2(thf)", "name": "dimethyl(tetrahydrofuran)zinc", "formula": "C6H14OZn", "spin": "singlet", "starts_relaxed": {"by the learned potential": 40, "by DFT, until clearly higher": 2}, "in_PBE0-D3(BJ)": {"bonds_to_the_centre": [{"ligand": "Me", "count": 2, "distances_Å": {"Zn–C": 1.942}, "bond_order": 0.53, "relaxed_force_constant_N_per_m": 213, "ligand's_intrinsic_charge_e": -0.61}, {"ligand": "thf", "count": 1, "distances_Å": {"Zn–O": 2.422}, "bond_order": 0.05, "relaxed_force_constant_N_per_m": 14, "ligand's_intrinsic_charge_e": 0.01}], "angles_degrees": {"C–Zn–C": [166], "C–Zn–O": [97]}, "centre's_charge_e": {"intrinsic": 1.21, "Bader": 0.87}, "dipole_moment_D": 3.1, "highest_filled_level_eV": -6.68, "orbital_gap_eV": 6.35, "zero_point_energy_kJ_per_mol": 497.2, "entropy_at_298_K_J_per_mol_K": 456, "strongest_harmonic_infrared_bands_[cm⁻¹,km/mol]": [[703, 126], [1115, 63], [3021, 116], [3029, 45], [3117, 53]], "atoms_Å": "Zn 0.000 0.000 0.000; C -1.771 0.695 0.391; H -2.457 0.530 -0.445; H -1.748 1.770 0.592; H -2.205 0.213 1.270; C 1.725 -0.892 0.029; H 1.887 -1.482 -0.878; H 1.808 -1.572 0.880; H 2.549 -0.175 0.107; C 1.942 2.772 -2.194; C 0.564 3.442 -2.025; C -0.421 2.328 -2.373; O 0.285 1.118 -2.130; C 1.597 1.349 -2.625; H 2.566 3.275 -2.932; H 2.486 2.764 -1.249; H 0.435 4.309 -2.673; H 0.418 3.773 -0.996; H -1.322 2.317 -1.765; H -0.705 2.368 -3.432; H 1.587 1.257 -3.718; H 2.250 0.583 -2.210"}}, {"species": "ZnMe2", "name": "dimethylzinc", "formula": "C2H6Zn", "spin": "singlet", "starts_relaxed": {"by the learned potential": 16, "by DFT, until clearly higher": 1}, "in_PBE0-D3(BJ)": {"bonds_to_the_centre": [{"ligand": "Me", "count": 2, "distances_Å": {"Zn–C": 1.926}, "bond_order": 0.55, "relaxed_force_constant_N_per_m": 230, "ligand's_intrinsic_charge_e": -0.59}], "angles_degrees": {"C–Zn–C": [180]}, "centre's_charge_e": {"intrinsic": 1.17, "Bader": 0.82}, "dipole_moment_D": 0.0, "highest_filled_level_eV": -7.19, "orbital_gap_eV": 6.86, "zero_point_energy_kJ_per_mol": 184.7, "entropy_at_298_K_J_per_mol_K": 304, "strongest_harmonic_infrared_bands_[cm⁻¹,km/mol]": [[620, 48], [718, 102], [1207, 9], [3038, 32], [3121, 50]], "atoms_Å": "Zn 0.000 0.000 0.000; C 0.203 0.789 -1.746; H 0.843 1.673 -1.708; H 0.653 0.083 -2.448; H -0.763 1.095 -2.156; C -0.202 -0.788 1.746; H -1.200 -0.601 2.151; H -0.056 -1.871 1.712; H 0.525 -0.378 2.451"}}, {"species": "THF", "name": "tetrahydrofuran", "formula": "C4H8O", "smiles": "C1CCOC1", "spin": "singlet"}], "run_times": ["search over shapes, conformers and spins, with the learned potential OrbMol-v2, 3 runs (9 to 22 atoms): 16 to 132 s each on 4 vCPUs (AMD EPYC, Intel Xeon).", "PBE0-D3(BJ) relaxations and vibrations, in the DFT code (22 atoms): 204 s on 8 vCPUs (AMD EPYC).", "single points in four functionals, with PBE0's charges and bond orders, in the DFT code (22 atoms): 126 s on 8 vCPUs (AMD EPYC).", "PBE0-D3(BJ) relaxations and vibrations, in the DFT code, 2 runs (9 to 13 atoms): 22 to 27 s each on 4 vCPUs (AMD EPYC).", "single points in four functionals, with PBE0's charges and bond orders, in the DFT code, 2 runs (9 to 13 atoms): 24 to 46 s each on 4 vCPUs (AMD EPYC).", "CCSD(T) in a triple-zeta basis, and MP2 in a quadruple-zeta one, in the DFT code (22 atoms): 413 s on 32 vCPUs (AMD EPYC).", "CCSD(T) in a triple-zeta basis, and MP2 in a quadruple-zeta one, in the DFT code (9 atoms): 18 s on 8 vCPUs (AMD EPYC).", "CCSD(T) in a triple-zeta basis, and MP2 in a quadruple-zeta one, in the DFT code (13 atoms): 18 s on 16 vCPUs (AMD EPYC).", "PBE0-D3(BJ) single points of the two unrelaxed fragments, in the DFT code (9 atoms): 7 s on 8 vCPUs (AMD EPYC)."]}